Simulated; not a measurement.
{"property": "capture of carriers at a defect's level", "host": "crystalline InGaZnO₄, with Ga and Zn ordered in rows", "formula": "InGaZnO4", "space_group": "P2/m", "defect": "N on a site of O next to an interstitial F", "symbol": "N_O–F_i", "level": "(-1/-2)", "lies_on": "site 3 of O's 4 kinds (2 Ga and 2 Zn at a mean 2.03 Å in the crystal)", "series": ["Capture at the levels of N_O–F_i in crystalline InGaZnO₄, with Ga and Zn ordered in rows", "Capture at the (-1/-2) level of N_O in crystalline InGaZnO₄, with Ga and Zn ordered in rows, alone and with a neighbouring defect", "Capture at the (-1/-2) level of F_i in crystalline InGaZnO₄, with Ga and Zn ordered in rows, alone and with a neighbouring defect"], "method": "Every value is calculated by DFT, and not measured, in our plane-wave PAW DFT code. Each is under its method's name: the screened hybrid HSE06; DD-r²SCAN, which is r²SCAN with a share of 1/ε∞ = 0.247 of unscreened exact exchange; the middle-range hybrid HISS; or plain r²SCAN, whose gap is too narrow. The cell has 168 sites, on r²SCAN's lattice, with one mean-value k-point and smooth cutoffs centred on 510 eV (HSE06 and HISS) and 570 eV (DD-r²SCAN and r²SCAN). Each charge's start came from a search of many sites, shapes and spins in r²SCAN and HSE06, on an earlier build. HSE06 relaxed those starts. To find two states that a downhill path joins, one charge's structure is then given the other charge and relaxed. Each method relaxed both states at those spins, and followed each along the line through the minima, with closed shells kept unpolarised. Lower electronic states were searched for at both minima's structures, and not at the other points. The points take a looser SCF tolerance than the default, which moved a test's energy by under 0.2 meV. Where the carrier leaves its orbital on the defect, the difference of the two curves is extended as a straight line. Levels have Kumagai and Oba's correction (Phys. Rev. B 89, 195205), and count from that method's own band edges. The ions beyond the cell are added, as a second vibration that a point charge displaces, to the relaxation energies, Huang–Rhys factors, light, barriers and cross-sections. Cross-sections follow Alkauskas, Yan and Van de Walle (Phys. Rev. B 90, 075202), on each method's anharmonic curves. All take HSE06's electron–phonon coupling with the bands within 26 meV of the edge, uncorrected for the cell's charge, and a point charge's Sommerfeld factor at HSE06's harmonic mean mass. That analysis is by our own code. There is no spin–orbit coupling, dispersion term, vibrational entropy or narrowing of the gap by vibrations.", "lab_check": {"result": "This kind missed most of the marks that were set before it was compared with measurements. Only its levels passed. The figures are HSE06's, mostly for Si, Ge and GaN, and no gate oxide or silicon nitride was checked.", "levels": "Passed in HSE06 and DD-r²SCAN, and missed in the other two. 55 of 57 were found, and missed by 0.13 eV on average (10% of the gap), and by up to 0.67. DD-r²SCAN's missed by 0.13, HISS's by 0.18 and r²SCAN's by 0.28. Differences within a host missed by 0.14 eV, which is 90% of their mean size, though those over 0.2 eV had the right sign in 93% of pairs. The only three in oxides (Ga₂O₃ and ZnO) were all about 0.4 eV too shallow (34 to 71% of their depth). HSE06's gaps of GaN and AlN are 8% too narrow, and the other hybrids' 5 to 16% too wide. Oxides' gaps may be further off.", "relaxation_energies": "Missed. 20 were too large by 0.17 eV on average (53% of the measured mean), as an offset and not a factor, and the other hybrids' were larger still. In GaN about 0.07 eV of that comes from how the measured ones are defined. Changes within a host were good to 28%, and those over 0.1 eV had the right sign in 96% of pairs. Ten phonon energies were 37% too low, largely as they leave out the ions beyond the cell.", "light": "Missed. All 16 energies were too low, by 0.45 eV on average (17%; DD-r²SCAN's missed by 12% and HISS's by 11%) and by up to 1.3 in ZnO, though changes over 0.2 eV within a host all had the right sign. Ten widths in GaN were within 11% on average, but their order was unreliable.", "cross_sections": "Missed badly. 30 of 44 got a value. The 16 that release under three times their relaxation energy were off by a median factor of 10, and by up to 10⁵. The other 14 were off by a median factor of about 6,000, and by up to 10¹⁰ or more, nearly all too low, as were all 7 at attractive centres.", "barriers": "Missed. The cross-sections' own had a value for only 11, which missed by 0.02 eV on average, or as much as their size. Of the 16 classical barriers on the curves, 8 were under 0.1 eV, and the rest were 0.12 to 2.3 eV. So a high barrier or a small cross-section here doesn't show that the real capture is slow."}, "known_error": "A random sample, of 69 levels of 25 defects, was repeated in HSE06 in a cell about twice as large, at one k-point. In gaps over 2 eV the levels moved by 0.3% of the gap on average, the relaxation energies by 1.5% of their mean and the barriers by 5% of theirs. In narrower gaps those were 1.3%, 7% and 27%, the last mostly in a few cases. Cross-sections typically moved under twofold, but at worst by over 10⁵ (in Ge). By the later, fuller set of those repeats, about one in nine distances between the minima, and one in seven Huang–Rhys factors, moved by 10% or more. Searching 26 crossings in all coordinates changed their barriers by about 20% of their mean, and lowered 5 by over 0.1 eV. In a small cell, VASP's HSE06 repeated 172 sums of the two relaxation energies to 0.3% of their mean in the wider gaps, and to 0.5% in the narrower. In one more it ended in another electronic state, and was 55% higher. A barrier that rests on an extended curve is rough. Searching 61 defects again, with three times the random moves, found a lower state at 7 of their 183 stable charges (4%).", "definitions": "Q is the mass-weighted distance along the straight line from the higher charge's minimum (x = 0) to the lower's (x = 1). A charge's relaxation energy is its energy at the other's structure above its own minimum. Its phonon energy is from the cell's curvature along Q about that minimum, and its Huang–Rhys factor counts the phonons in its relaxation. A barrier on the curves is the least classical energy at which the two states meet, with the carrier at its band's edge. Tunnelling or a crossing off the line can make a real activation energy far lower, and a repulsive centre's field adds to it. Marcus's is (released − λ)²/4λ, for the mean relaxation energy λ, where the two are within twofold. A capture is inverted if it releases more than the final charge's relaxation energy. Light's energies are vertical ones, between the level and that band's edge. They're given where they lie in the gap and both charges keep the carrier on the defect, and don't show that it glows. A width is at half height, for a Gaussian. It takes one vibration along the line for all those in the cell, and so is narrower than they would give wherever soft and stiff ones both take part. A cross-section is for direct capture by many phonons alone, into one final structure, and is the coefficient over √(3kT/m), with the density-of-states mass. It leaves out capture through excited or hydrogen-like states, other vibrations, Auger capture and light, so a real one can be far larger. The carrier is taken to be in its band, though many oxides trap holes by themselves. A host's atom between the sites, with an empty site beside it, has sometimes just swung aside by about 1 Å, with its bonds whole. A small v is a vacancy.", "notes_with_values_in_HSE06_unless_they_name_another_method": ["Some of these results are doubtful; see the notes after them."], "band_gap_eV": {"HSE06": 3.02, "DD-r²SCAN": 4.08, "HISS": 4.04, "r²SCAN": 1.79}, "level_above_valence_band_eV": {"HSE06": 2.51, "DD-r²SCAN": 3.22, "HISS": 3.15, "r²SCAN": 1.66}, "distance_between_the_minima_u½Å": {"HSE06": 3.53, "DD-r²SCAN": 3.66, "HISS": 3.79, "r²SCAN": 3.15}, "longest_move_of_an_atom_Å": {"HSE06": 0.21, "DD-r²SCAN": 0.22, "HISS": 0.23, "r²SCAN": 0.18}, "part_of_each_relaxation_energy_from_ions_beyond_the_cell_eV": 0.26, "states": [{"charge": -1, "net_spin_μB": 1, "structure_in_HSE06": "One F lies between the sites, with 1 Ga at 1.96 Å, 2 Zn at 2.01 Å and 6 O at 2.35 to 2.44 Å. Those two atoms are 3.67 Å apart.", "relaxation_energy_eV": {"HSE06": 1.04, "DD-r²SCAN": 1.17, "HISS": 1.26, "r²SCAN": 0.81}, "phonon_energy_meV": {"HSE06": 23, "DD-r²SCAN": 24, "HISS": 24, "r²SCAN": 23}, "Huang_Rhys_factor": {"HSE06": 37.0, "DD-r²SCAN": 41.0, "HISS": 45.0, "r²SCAN": 28.0}}, {"charge": -2, "net_spin_μB": 0, "structure_in_HSE06": "One N lies on a 4-fold site of O, with 2 Ga at 1.86 to 1.88 Å and 2 Zn at 1.95 to 2.06 Å. One F lies between the sites, with 1 Ga at 1.95 Å, 2 Zn at 2.01 to 2.03 Å and 6 O at 2.34 to 2.47 Å. Those two atoms are 3.39 Å apart.", "relaxation_energy_eV": {"HSE06": 1.2, "DD-r²SCAN": 1.29, "HISS": 1.36, "r²SCAN": 1.0}, "phonon_energy_meV": {"HSE06": 29, "DD-r²SCAN": 29, "HISS": 29, "r²SCAN": 28}, "Huang_Rhys_factor": {"HSE06": 36.0, "DD-r²SCAN": 39.0, "HISS": 41.0, "r²SCAN": 30.0}}], "electron_capture": {"reaction": "N_O–F_i(-1) + e⁻ → N_O–F_i(-2)", "centre": "repulsive", "energy_released_eV": {"HSE06": 0.51, "DD-r²SCAN": 0.86, "HISS": 0.89, "r²SCAN": 0.13}, "barrier_on_the_curves_eV": {"DD-r²SCAN": 0.04, "HISS": 0.04}, "Marcus's_barrier_eV": {"HSE06": 0.08, "DD-r²SCAN": 0.03, "HISS": 0.03, "r²SCAN": 0.17}, "absorbed_light_that_frees_the_carrier_eV": {"HSE06": 1.55, "DD-r²SCAN": 2.03, "HISS": 2.15, "r²SCAN": 0.94}, "direct_multiphonon_cross_section_at_300_K_cm²": {"HSE06": 2.1e-18, "DD-r²SCAN": 2.8e-17, "HISS": 2.3e-17, "r²SCAN": 5.4e-20}, "its_range_among_the_hybrids_in_decades": 1.1, "in_HSE06": {"coupling_eV_per_u½Å": 0.014, "coupling_taken_at": "N_O–F_i(-2)", "Sommerfeld_factor_at_300_K": 0.041, "coefficient_at_300_K_cm³_per_s": 4.9e-11, "cross_section_cm²": {"150 K": 1.3e-19, "450 K": 6.8e-18}, "its_activation_energy_near_300_K_eV": 0.09}}, "hole_capture": {"reaction": "N_O–F_i(-2) + h⁺ → N_O–F_i(-1)", "centre": "attractive", "energy_released_eV": {"HSE06": 2.51, "DD-r²SCAN": 3.22, "HISS": 3.15, "r²SCAN": 1.66}, "Marcus's_barrier_eV": {"HSE06": 0.43, "DD-r²SCAN": 0.81, "HISS": 0.65, "r²SCAN": 0.16}, "emitted_light_eV": {"HSE06": 1.47, "DD-r²SCAN": 2.06, "HISS": 1.9, "r²SCAN": 0.85}, "its_width_at_0_K_eV": {"HSE06": 0.43, "DD-r²SCAN": 0.45, "HISS": 0.46, "r²SCAN": 0.39}, "doubts_on_the_cross_section": "With the coupling at N_O–F_i(-2) instead, HSE06 gives 1.4e-21 cm². An attractive centre often captures much faster through its hydrogen-like states.", "direct_multiphonon_cross_section_at_300_K_cm²": {"HSE06": 1.9e-20, "DD-r²SCAN": "under 1e-24", "HISS": 1.4e-23, "r²SCAN": 2.9e-16}, "in_HSE06": {"coupling_eV_per_u½Å": 0.022, "coupling_taken_at": "N_O–F_i(-1)", "Sommerfeld_factor_at_300_K": 35.0, "coefficient_at_300_K_cm³_per_s": 1.5e-13, "cross_section_cm²": {"150 K": 3.8e-21, "450 K": 1.3e-19}, "its_activation_energy_near_300_K_eV": 0.1}}, "agreement_between_methods": {"the_level_lies": {"in the gap's upper half": "HSE06, DD-r²SCAN, HISS and r²SCAN"}, "the_lower_barrier_on_the_curves_is": {"the electron's": "HSE06, DD-r²SCAN, HISS and r²SCAN"}, "the_electron's_capture_is": {"not inverted": "HSE06, DD-r²SCAN, HISS and r²SCAN"}, "the_hole's_capture_is": {"inverted": "HSE06, DD-r²SCAN, HISS and r²SCAN"}, "range_of_λ_among_the_hybrids_as_percent_of_its_mean": 15}, "atoms_in_HSE06": {"orbital_that_takes_the_carrier": "By Löwdin's projections at x = 0.5 and one k-point, which can make like atoms differ, it has 68% on N1 (mostly p), and 1% on the half of the atoms that is furthest from the defect.", "bonds_and_near_distances_that_change_most_Å_from_-1_to_-2": ["Zn2–N1 2.480 → 2.060", "Zn2–O2 2.092 → 2.220", "Zn2–O6 1.995 → 2.109", "Ga1–O7 2.181 → 2.277", "O4–Zn2 2.063 → 2.158", "O4–Zn3 2.083 → 2.004"], "columns": "atom | place at x = 0, in Å from the defect's middle | move to x = 1, in Å | moments at x = 0 and 1, in μB | Bader charges likewise", "nearest_atoms": ["N1 | -0.88 0.46 -1.55 | 0.02 0.00 0.21 | 0.74 0.00 | -1.21 -1.64", "F1 | 0.88 -0.46 1.55 | -0.01 0.01 -0.10 | 0.00 0.00 | -0.81 -0.81", "Ga1 | -2.51 1.43 -1.69 | 0.07 -0.04 0.04 | 0.02 0.00 | 1.93 1.89", "Ga3 | 2.45 0.47 0.83 | 0.01 0.00 -0.01 | 0.00 0.00 | 2.04 2.04", "Zn1 | 0.82 1.49 -1.67 | -0.04 -0.03 0.02 | 0.02 0.00 | 1.32 1.30", "Zn2 | -0.78 0.51 0.93 | -0.02 -0.02 -0.21 | 0.04 0.00 | 1.39 1.36", "Zn3 | 0.85 -2.35 0.85 | 0.02 -0.02 0.00 | 0.00 0.00 | 1.40 1.40", "O1 | 2.72 -1.44 0.48 | 0.03 -0.01 0.01 | 0.00 0.00 | -1.34 -1.34", "O2 | 0.93 1.66 0.53 | 0.12 0.06 0.05 | 0.01 0.00 | -1.34 -1.35", "O3 | 2.63 0.57 2.80 | 0.00 -0.03 -0.01 | 0.00 0.00 | -1.31 -1.32", "O4 | -0.99 -1.47 0.40 | 0.02 -0.18 0.07 | 0.03 0.00 | -1.33 -1.35", "O5 | 0.88 -2.46 2.90 | 0.02 0.01 -0.01 | 0.00 0.00 | -1.29 -1.29", "O6 | -0.85 0.57 2.92 | 0.00 -0.01 -0.09 | 0.00 0.00 | -1.29 -1.28", "O7 | -2.49 1.39 0.49 | -0.10 0.06 0.13 | 0.03 0.00 | -1.33 -1.35"]}, "curves_in_HSE06": {"columns": "x | Q in u½Å | the cell's energy in eV above its own minimum, of N_O–F_i(-1) | of N_O–F_i(-2). Brackets mark a point that the curve leaves out, as one charge's electrons are changing their state there or before it, and a dash one that wasn't obtained.", "points": ["-1.73 | -6.11 | 2.605 | (5.113)", "-1.28 | -4.52 | 1.405 | (3.784)", "-0.85 | -2.99 | 0.606 | 2.684", "-0.42 | -1.47 | 0.145 | 1.725", "0.00 | 0.00 | 0.000 | 0.935", "0.25 | 0.88 | 0.050 | 0.556", "0.50 | 1.76 | 0.199 | 0.262", "0.75 | 2.64 | 0.444 | 0.070", "1.00 | 3.53 | 0.784 | 0.000", "1.36 | 4.79 | 1.465 | 0.180", "1.64 | 5.79 | 2.219 | 0.647", "1.90 | 6.70 | (3.207) | 1.457", "2.14 | 7.54 | (4.522) | 2.670"]}, "host_crystal": {"primitive_cell_Å": ["6.6346 0.0248 0.0275", "-1.6479 2.8543 0.0000", "1.6985 0.9806 8.6074"], "supercell_matrix": [[-2, -3, 1], [0, 3, -1], [-1, -3, -1]], "nearest_image_Å": 13.2, "means_over_directions_in_r²SCAN": {"optical_permittivity": 4.05, "static_permittivity": 11.9, "mean_longitudinal_optical_phonon_meV": 70}, "masses_of_one_band_and_valley_in_HSE06": {"electron": {"density_of_states": 0.25, "harmonic_mean": 0.25}, "hole": {"density_of_states": 2.1, "harmonic_mean": 1.7}}}, "notes_on_the_results": {"notes_with_values_in_HSE06_unless_they_name_another_method": ["In the search for starts this pair at -1 and -2 lay above its separated parts at every Fermi level, so there it isn't bound, and would last only while they can't move.", "When the lowest N_O–F_i(-2) was given a hole, it relaxed to a state 0.29 eV above the lowest N_O–F_i(-1), which lies on site 3 of O's 4 kinds (2 Ga and 2 Zn at a mean 2.03 Å in the crystal)."]}, "run_times": ["HSE06 relaxation and search for lower electronic states in our DFT code, 4 runs (169 atoms): 24 to 45 s each on one H100.", "HSE06 in our DFT code: both charges' relaxations, the points of both curves, and the searches for lower electronic states (169 atoms): 228 s on one H100.", "HSE06 relaxation of the perfect supercell, and band edges in the primitive cell, in our DFT code (168 atoms): 20 s on one H200.", "HSE06 electron–phonon couplings with the band edges in our DFT code (169 atoms): 158 s on one H100.", "DD-r²SCAN in our DFT code: both charges' relaxations, the points of both curves, and the searches for lower electronic states (169 atoms): 329 s on one H100.", "DD-r²SCAN relaxation of the perfect supercell, and band edges in the primitive cell, in our DFT code (168 atoms): 20 s on one H200.", "HISS in our DFT code: both charges' relaxations, the points of both curves, and the searches for lower electronic states (169 atoms): 319 s on one H100.", "HISS relaxation of the perfect supercell, and band edges in the primitive cell, in our DFT code (168 atoms): 41 s on one H200.", "r²SCAN in our DFT code: both charges' relaxations, the points of both curves, and the searches for lower electronic states (169 atoms): 1,247 s on 32 vCPUs (AMD EPYC 9755).", "r²SCAN relaxation of the perfect supercell, and band edges in the primitive cell, in our DFT code (168 atoms): 36 s on 32 vCPUs (AMD EPYC)."]}